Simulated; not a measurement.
{"formula": "CdIn4As4Se", "space_group": "R3m", "property": "point defect", "of": {"defect": "Mg on In's site", "site": ["In", "3a", 0, 0, 0.5978]}, "method": {"name": "HSE06 supercell at one k-point, with the atoms held where r²SCAN+rVV10 left them after a search in PBEsol, and corrected for its size", "program": "VASP 6.6.1, with our DFT code for the band gap and the permittivities, and pydefect 0.10.1 for the correction"}, "notes": ["Only the nearest neighbours are listed, so longer bonds may be left out.", "A shallow level's depth isn't the hybrid's own, since the model takes its mass and permittivity from the study in r²SCAN."], "caution": "Some of these results are doubtful; see the notes after them.", "structure": {"cell": {"a": 4.299, "c": 52.852}, "sites": [["Cd", "3a", 0, 0, 0], ["In", "3a", 0, 0, 0.1983], ["In", "3a", 0, 0, 0.3986], ["In", "3a", 0, 0, 0.5978], ["In", "3a", 0, 0, 0.7984], ["As", "3a", 0, 0, 0.049], ["As", "3a", 0, 0, 0.2484], ["As", "3a", 0, 0, 0.4488], ["As", "3a", 0, 0, 0.8486], ["Se", "3a", 0, 0, 0.6474]], "relaxed_in": "r²SCAN+rVV10", "starting_structure": "a calculated one, made by putting other elements into a structure from the Materials Project or the Crystallography Open Database and relaxing it with the learned potential PET-OMat"}, "values": {"host_band_gap_eV": 0.43, "stable_charges": [0, -1], "transition_levels": [{"charges": "0/-1", "above_valence_band_eV": 0.04, "below_conduction_band_eV": 0.39, "kind": "shallow acceptor"}]}, "ground_state": {"method": "r²SCAN+rVV10", "program": "our DFT code", "energy_above_hull_meV_per_atom": 8, "magnetic_order": "none"}, "notes_on_the_results": {"notes": ["Charges from +1 to −1 were calculated, in a supercell of 70 atoms whose images lie 11.4 Å apart. There, at one mean-value k-point, away from Γ, VASP relaxed ten defect structures with PBEsol, and then, with r²SCAN+rVV10, the best at each charge that the defect held. A relaxation stops, often at its first step in the second functional, once it is predicted to gain under 4 meV more in the first or 8 meV in the second, and that gain is counted. One that runs out of steps may have up to 50 meV left. The size correction (after Kumagai and Oba) uses a static permittivity of 12.9 to 13.0 by axis, from our DFT code's perturbation theory with r²SCAN. That functional gives this crystal a direct gap of only 0.16 eV, so the permittivity is a rough one, from a coarse k-mesh that avoids the points of high symmetry. Of three sites it is on the one that is lowest at a charge of −1, by 0.28 and 0.61 eV in PBEsol. Its other charges were started only there, and on another site its levels may differ. Of the four sites that In has, only three were calculated.", "VASP then ran HSE06 on two of the defect's structures and on the perfect cell, with the atoms held. Those are the states that were stable in r²SCAN or might become so, and the hybrid hasn't tested any other charge. The valence-band top is the perfect cell's highest level, moved by r²SCAN's step from its k-point to the true top, and the gap of 0.4 eV is HSE06's by our DFT code.", "As the Fermi level rises through the gap, the defect's charge goes from 0 to −1. (0/−1) is shallow: no deeper state of its hole was found, and a hydrogen-like model with a calculated band mass of 0.5 free-electron masses binds it by roughly 0.041 eV. No positive state was found to be stable in the gap.", "Counting from the valence-band top, the study from r²SCAN+rVV10's energies, in the same gap, has (0/−1) shallow, about 0.041 eV from the valence-band top by a hydrogen-like model.", "At a charge of −1, it has 1 Se at 2.52 Å and 3 As at 2.57 Å, where In had 3 As at 2.62 Å and 1 Se at 2.62 Å.", "In HSE06 some of the charge is in a band at a charge of 0, so that state is left out.", "These further numbers aren't settled. A state at a charge of 0 isn't counted, since some of the charge is in a band. If it is counted, then by HSE06's own states, at 0 and −1, (0/−1) lies 0.04 eV inside the valence band. The energy of so spread a hole depends on the cell. At its one k-point, the perfect crystal's highest filled level lies 0.19 eV below the valence-band top, and the hole gains up to 0.07 eV by exchange with itself.", "The remaining notes are on the crystal's structure and ground state.", "In r²SCAN+rVV10, a gap as narrow as this crystal's is often half the real one, or less."], "on_the_method": {"known_error": "Only two deep acceptors' levels were checked, which were 0.06 and 0.13 eV deeper than measured."}}, "run_times": {"this_property": ["Our DFT code, r²SCAN single point, 2 runs (10 atoms): 9 s (49 k-points) and 22 s (169 k-points) on 4 vCPUs (AMD EPYC).", "Our DFT code, r²SCAN single point with band energies, 3 runs (10 atoms, 100 k-points): from 14 s (bands at 8 k-points) to 24 s (bands at 55 k-points) on 4 vCPUs (AMD EPYC), summing to 55 s.", "Our DFT code, HSE06 single point (10 atoms, 64 k-points): 96 s on 16 vCPUs (Intel Xeon).", "Our DFT code, HSE06 single point with band energies (10 atoms, 64 k-points, bands at 3 k-points): 1.9 min on 16 vCPUs (Intel Xeon 6975P-C).", "Our DFT code, r²SCAN single point with band energies (10 atoms, 100 k-points, bands at 4 k-points): 31 s on 4 vCPUs (Intel Xeon Platinum 8124M).", "Our DFT code, r²SCAN DFPT permittivity and Born charges with their ground state (10 atoms, 25 k-points): 6.9 min on 4 vCPUs (AMD EPYC).", "Our DFT code, r²SCAN DFPT Γ-point phonons with their ground state (10 atoms, 25 k-points): 43 min on 4 vCPUs (Intel Xeon Platinum 8488C).", "pydefect, finite-size charge corrections, 10 runs: 2 to 3 s each on 4 vCPUs (AMD EPYC), summing to 23 s.", "Its runs, timed or not, include those on the perfect crystal, and the semilocal search for the defect's structures."]}}